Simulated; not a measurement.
{"material": "amorphous SiO₂/largely crystalline HfO₂ with an oxide layer of 50% V and 50% W", "family": "dipole layers between amorphous silica and largely crystalline hafnia", "design": {"dopant": "V", "codopant": "W", "share": 50}, "added_cations_1e14_per_cm2": {"V": 3.63, "W": 3.63}, "method": "Learned potentials made this structure. NEP89 quenched the two films, and PET-MAD relaxed them, and then, with every mass set to 25 u, melted the middle of the stack at 5000 K, held it at 3200 K for 4.5 ps, cooled it to 1400 K in 9 ps and then to 100 K, and relaxed it. r²SCAN at 500 eV (PAW, Γ point, dipole correction) then relaxed it for up to 12 steps, towards 0.12 eV/Å. Atoms tagged 0 stayed where the potentials put them, and those tagged 2 moved as one body. The undoped stacks' and crystalline oxides' values were calculated beforehand in the DFT code, with the same PAW files. A threshold shift is the vacuum step of a blank, which is the same stack with a layer of HfO₂, less this stack's. Each film's order is measured by the strongest Bragg peak of its outermost 12 cations, which is 1 in a perfect crystal. With only that many atoms, even a glass has a sizeable peak by chance. They are mostly atoms that are held during the melt, so either film can be less ordered nearer the layer. A cell counts only if a chain of bonds to oxygen joins the silica to the hafnia. By our own rule, a bond is within 1.25 times the sum of two covalent radii, or 3.1 Å for Ag, Cd, Hg, Tl, Pb, Bi and Po. This test wasn't applied to the blank's cells, or to those of the check against measurements.", "check_against_measurements": "This method missed its check: for six elements, differences between mean shifts were 0.32 V off, where 0.25 was allowed and predicting no change gives 0.44. That supports a large change's direction, and not its size. The other quantities are unchecked. No measured shift was compared for V. No measured shift was compared for W.", "limits": "There is no silicon channel, gate metal or fixed charge, and the layer was put at the interface by hand. The potentials have no explicit long-range electrostatics. PET-MAD's energies favour large dipoles more than r²SCAN's do, so it probably exaggerates differences between layers. The slab's free faces can set its gap. The melt's height is fixed by an assumed volume for each oxide, which the added thickness mostly repeats.", "zero_of_the_shifts": "The blank only adds HfO₂ to HfO₂, which should shift nothing, yet its vacuum step lies 0.26 ± 0.05 V from that of the stack with no layer, for an unknown cause. So the zero of these shifts is unsure by about that much, and those from the blank were mostly more negative than the measured ones. This layer's mean shift is negative from the blank and positive from the stack with no layer, so the calculation doesn't show which way it moves a threshold.", "threshold_shift_of_all_cells_V": {"mean": -0.227, "standard_error": 0.069, "cells": 107, "mean_from_the_stack_with_no_layer": 0.031}, "r2SCAN": {"vacuum_step_hafnia_less_silica_eV": -1.055, "slab_gap_eV": 2.374, "highest_filled_state_shares": {"Si": 0.0, "O": 0.96, "Hf": 0.04, "V": 0.0, "W": 0.0}, "lowest_empty_state_shares": {"Si": 0.01, "O": 0.27, "Hf": 0.01, "V": 0.69, "W": 0.01}, "threshold_shift_V": -0.341, "largest_force_left_eV_per_angstrom": 0.116, "dopants": {"V": {"effective_coordination_number": 3.93, "oxygen_bond_angstrom": 1.727, "share_of_its_oxygens_on_Si": 0.44, "share_of_its_oxygens_on_Hf": 0.44}, "W": {"effective_coordination_number": 5.11, "oxygen_bond_angstrom": 1.875, "share_of_its_oxygens_on_Si": 0.19, "share_of_its_oxygens_on_Hf": 0.71}}, "strongest_Bragg_peak_of_the_outermost": {"Hf": 1.0, "Si": 0.6}, "fewest_bonds_to_cut_to_part_the_films": 7, "Si_O_Si_bridges": 41, "oxygens_on_one_Si": 14, "O_O_bonds": 0}, "structure_from_the_learned_potentials": {"cell_angstrom": [10.5, 10.5, 30.0], "elements": "Si O O Si O O O O O O O O O O Si O O O O Si O Si O Si O O O Si O O Si O Si Si O O O O O Si O O Si Si Si Si Si O O O O O O Si Si O O O Si Si Si Si O O O O O O Si Si O O O O Hf O O Hf Hf O O Hf O O O O O Hf Hf O O Hf Hf O O Hf O O O O O Hf O O O Hf Hf Hf O O Hf O O O Hf O O O O O O O O Hf O Hf Hf Hf Hf O O O O O O O O Hf Hf Hf Hf O O O O O O O O V O O O O O O O V O O O W O O W O V O O V W W O O", "tags": "100111110011010010000000101011011001100100010100000110010011110011111001221221222221111112221121211121212221121212221122112211212111221212221111111111111111111111111111111111", "positions_angstrom": [[6.171, 5.587, 9.575], [6.033, 1.217, 6.16], [3.886, 8.082, 8.476], [6.132, 1.709, 13.257], [0.666, 2.48, 11.087], [0.528, 6.863, 11.85], [9.885, 0.636, 9.734], [7.126, 4.299, 9.917], [4.447, 2.524, 7.886], [1.002, 2.716, 5.123], [3.011, 3.063, 12.261], [8.553, 2.412, 11.304], [8.086, 0.843, 7.845], [1.332, 7.748, 9.52], [3.244, 1.565, 8.416], [6.092, 9.52, 7.692], [2.256, 5.473, 10.448], [9.304, 9.105, 7.894], [6.905, 5.936, 5.888], [1.547, 9.244, 5.726], [5.449, 5.414, 8.139], [9.769, 4.477, 8.355], [0.288, 3.91, 7.255], [2.596, 6.413, 5.85], [6.357, 0.142, 13.075], [10.462, 9.365, 5.447], [7.962, 9.477, 10.064], [6.982, 0.121, 6.862], [4.684, 1.9, 13.981], [5.06, 5.414, 10.72], [2.14, 1.703, 5.738], [6.084, 2.531, 11.824], [2.377, 10.166, 13.492], [4.805, 9.402, 8.663], [7.857, 9.764, 5.794], [9.384, 3.106, 9.071], [7.588, 4.625, 12.435], [8.753, 5.523, 7.665], [1.642, 5.239, 5.252], [2.195, 2.005, 11.392], [5.622, 3.816, 5.987], [9.032, 7.354, 5.831], [8.516, 5.862, 6.101], [6.75, 8.507, 10.515], [4.952, 2.414, 6.336], [9.803, 2.159, 10.302], [9.152, 8.893, 6.259], [4.192, 6.049, 5.83], [2.104, 0.169, 5.186], [2.278, 7.878, 5.145], [9.487, 4.816, 5.24], [2.88, 1.85, 9.933], [1.581, 2.124, 16.902], [5.515, 5.344, 6.503], [2.284, 7.912, 8.227], [5.399, 9.341, 10.157], [2.138, 6.531, 7.405], [2.01, 1.713, 7.374], [8.807, 10.266, 8.91], [0.729, 7.422, 13.386], [0.913, 6.396, 10.345], [7.317, 3.459, 11.297], [3.814, 0.082, 8.254], [1.738, 9.137, 7.33], [10.366, 5.458, 9.551], [6.504, 0.185, 16.708], [6.85, 7.062, 9.76], [2.194, 0.582, 12.178], [2.197, 0.668, 16.465], [0.465, 4.179, 5.665], [3.65, 2.209, 5.388], [1.331, 8.945, 13.361], [7.231, 10.108, 24.811], [1.983, 3.096, 24.828], [9.841, 10.31, 19.507], [1.983, 10.101, 24.816], [4.426, 6.594, 24.877], [2.056, 7.988, 20.686], [5.855, 3.097, 23.337], [9.67, 3.1, 24.874], [7.23, 3.104, 24.804], [0.61, 10.102, 23.344], [9.672, 6.604, 24.868], [3.294, 6.397, 21.011], [1.403, 9.786, 17.016], [0.988, 10.043, 21.181], [1.016, 3.131, 21.282], [7.588, 1.662, 17.687], [10.028, 6.507, 18.946], [1.983, 6.604, 24.827], [4.426, 3.091, 24.872], [0.612, 3.103, 23.353], [5.038, 4.933, 20.707], [3.07, 3.985, 15.027], [9.996, 4.851, 23.059], [4.642, 10.44, 18.73], [2.019, 8.349, 22.865], [0.625, 1.279, 19.219], [5.883, 10.116, 21.187], [6.041, 5.223, 18.98], [7.267, 8.351, 22.859], [3.538, 6.052, 14.971], [9.994, 8.353, 23.053], [0.59, 6.576, 21.11], [2.022, 4.854, 22.871], [8.525, 8.352, 24.441], [3.275, 1.344, 24.45], [6.983, 1.315, 20.777], [0.381, 8.524, 19.181], [7.269, 4.859, 22.855], [1.87, 1.357, 20.739], [4.426, 10.094, 24.875], [1.84, 6.618, 18.939], [9.672, 10.102, 24.867], [8.522, 1.352, 24.438], [7.266, 1.352, 22.853], [3.665, 0.468, 17.102], [8.521, 7.367, 19.833], [9.994, 1.355, 23.054], [4.739, 1.345, 23.053], [3.59, 0.802, 20.099], [7.387, 5.629, 15.333], [4.744, 4.848, 23.062], [3.275, 8.344, 24.45], [8.57, 5.746, 17.616], [7.078, 8.379, 20.697], [8.522, 4.851, 24.442], [9.459, 6.129, 15.691], [5.857, 10.097, 23.342], [3.443, 3.938, 20.063], [5.982, 3.146, 21.22], [6.892, 3.542, 17.046], [2.019, 1.356, 22.865], [4.743, 8.345, 23.059], [8.455, 1.739, 19.509], [7.232, 6.603, 24.821], [4.889, 7.327, 14.142], [0.613, 6.602, 23.35], [5.861, 6.598, 23.347], [3.278, 4.845, 24.455], [1.806, 4.86, 20.592], [8.605, 10.173, 17.88], [3.073, 8.819, 19.001], [4.901, 5.393, 16.506], [6.616, 8.218, 12.132], [6.641, 8.939, 15.035], [0.39, 4.57, 16.371], [9.223, 4.381, 14.432], [2.114, 0.52, 14.851], [3.6, 6.036, 11.422], [0.367, 4.465, 18.997], [7.295, 2.483, 14.163], [3.052, 7.536, 16.461], [5.968, 6.72, 21.232], [8.668, 8.135, 16.344], [5.992, 1.442, 18.962], [3.603, 7.626, 11.537], [4.003, 3.523, 13.722], [3.512, 5.395, 13.006], [9.409, 2.586, 17.159], [1.725, 6.59, 14.364], [7.248, 8.96, 17.002], [8.408, 10.05, 20.852], [6.384, 7.341, 17.138], [6.521, 5.329, 17.242], [0.348, 7.117, 17.025], [7.598, 4.247, 14.132], [3.957, 9.67, 13.592], [9.797, 7.269, 14.107], [0.366, 3.327, 17.466], [5.644, 8.879, 13.585], [1.856, 8.072, 17.642], [6.327, 9.093, 18.821], [5.454, 4.362, 14.035]]}, "structure_after_r2SCAN": {"cell_angstrom": [10.5, 10.5, 30.0], "elements": "Si O O Si O O O O O O O O O O Si O O O O Si O Si O Si O O O Si O O Si O Si Si O O O O O Si O O Si Si Si Si Si O O O O O O Si Si O O O Si Si Si Si O O O O O O Si Si O O O O Hf O O Hf Hf O O Hf O O O O O Hf Hf O O Hf Hf O O Hf O O O O O Hf O O O Hf Hf Hf O O Hf O O O Hf O O O O O O O O Hf O Hf Hf Hf Hf O O O O O O O O Hf Hf Hf Hf O O O O O O O O V O O O O O O O V O O O W O O W O V O O V W W O O", "tags": "100111110011010010000000101011011001100100010100000110010011110011111001221221222221111112221121211121212221121212221122112211212111221212221111111111111111111111111111111111", "positions_angstrom": [[6.139, 5.581, 9.587], [6.033, 1.217, 6.16], [3.886, 8.082, 8.476], [5.956, 1.707, 13.224], [0.592, 2.544, 11.037], [0.423, 6.906, 11.804], [9.848, 0.64, 9.744], [7.081, 4.29, 9.925], [4.447, 2.524, 7.886], [1.002, 2.716, 5.123], [2.892, 3.114, 12.227], [8.471, 2.397, 11.283], [8.086, 0.843, 7.845], [1.314, 7.766, 9.507], [3.244, 1.565, 8.416], [6.092, 9.52, 7.692], [2.221, 5.516, 10.45], [9.304, 9.105, 7.894], [6.905, 5.936, 5.888], [1.547, 9.244, 5.726], [5.449, 5.414, 8.139], [9.769, 4.477, 8.355], [0.288, 3.91, 7.255], [2.596, 6.413, 5.85], [6.139, 0.136, 13.002], [10.462, 9.365, 5.447], [7.95, 9.449, 10.068], [6.982, 0.121, 6.862], [4.502, 1.913, 13.941], [5.01, 5.412, 10.722], [2.14, 1.703, 5.738], [5.974, 2.507, 11.778], [2.197, 10.222, 13.449], [4.805, 9.402, 8.663], [7.857, 9.764, 5.794], [9.326, 3.116, 9.05], [7.466, 4.581, 12.453], [8.753, 5.523, 7.665], [1.642, 5.239, 5.252], [2.102, 2.038, 11.348], [5.622, 3.816, 5.987], [9.032, 7.354, 5.831], [8.516, 5.862, 6.101], [6.727, 8.496, 10.526], [4.952, 2.414, 6.336], [9.726, 2.169, 10.285], [9.152, 8.893, 6.259], [4.192, 6.049, 5.83], [2.104, 0.169, 5.186], [2.278, 7.878, 5.145], [9.487, 4.816, 5.24], [2.842, 1.864, 9.921], [1.342, 2.248, 16.814], [5.515, 5.344, 6.503], [2.284, 7.912, 8.227], [5.39, 9.352, 10.157], [2.138, 6.531, 7.405], [2.01, 1.713, 7.374], [8.788, 10.255, 8.914], [0.536, 7.482, 13.335], [0.871, 6.425, 10.329], [7.228, 3.431, 11.299], [3.814, 0.082, 8.254], [1.738, 9.137, 7.33], [10.351, 5.457, 9.546], [6.388, 0.364, 16.445], [6.821, 7.054, 9.765], [2.052, 0.615, 12.118], [1.976, 0.802, 16.389], [0.465, 4.179, 5.665], [3.65, 2.209, 5.388], [1.139, 9.005, 13.334], [6.766, 10.326, 24.687], [1.519, 3.314, 24.704], [9.487, 10.499, 19.468], [1.519, 10.319, 24.692], [3.962, 6.812, 24.753], [1.675, 8.181, 20.61], [5.391, 3.315, 23.213], [9.206, 3.318, 24.75], [6.766, 3.322, 24.68], [0.146, 10.32, 23.22], [9.208, 6.822, 24.744], [2.897, 6.633, 20.967], [1.154, 9.931, 16.912], [0.534, 10.286, 21.07], [0.6, 3.355, 21.166], [7.295, 1.843, 17.539], [9.698, 6.713, 18.868], [1.518, 6.822, 24.703], [3.962, 3.309, 24.748], [0.148, 3.321, 23.229], [4.695, 5.131, 20.576], [2.896, 4.031, 15.014], [9.531, 5.069, 22.935], [4.282, 10.598, 18.779], [1.555, 8.567, 22.74], [0.247, 1.473, 19.085], [5.43, 10.326, 20.994], [5.803, 5.326, 18.903], [6.803, 8.569, 22.735], [3.296, 6.119, 14.962], [9.529, 8.571, 22.929], [0.173, 6.774, 20.985], [1.558, 5.072, 22.747], [8.061, 8.57, 24.317], [2.81, 1.562, 24.326], [6.612, 1.531, 20.633], [0.047, 8.718, 19.067], [6.804, 5.077, 22.731], [1.45, 1.597, 20.627], [3.962, 10.312, 24.751], [1.505, 6.799, 18.878], [9.208, 10.32, 24.743], [8.058, 1.57, 24.314], [6.802, 1.57, 22.729], [3.421, 0.596, 17.074], [8.169, 7.616, 19.703], [9.53, 1.573, 22.93], [4.275, 1.563, 22.929], [3.191, 1.08, 20.029], [7.163, 5.741, 15.231], [4.28, 5.066, 22.938], [2.81, 8.562, 24.326], [8.322, 5.888, 17.53], [6.693, 8.586, 20.56], [8.058, 5.069, 24.318], [9.224, 6.211, 15.604], [5.392, 10.315, 23.218], [3.078, 4.188, 19.928], [5.566, 3.338, 21.095], [6.681, 3.706, 16.915], [1.554, 1.574, 22.741], [4.278, 8.563, 22.935], [8.109, 1.932, 19.403], [6.768, 6.821, 24.697], [4.655, 7.351, 14.108], [0.149, 6.82, 23.226], [5.397, 6.816, 23.223], [2.814, 5.063, 24.331], [1.442, 5.075, 20.495], [8.304, 10.3, 17.829], [2.74, 8.996, 18.964], [4.658, 5.518, 16.457], [6.536, 8.203, 12.134], [6.38, 8.964, 14.97], [0.189, 4.703, 16.3], [9.009, 4.378, 14.496], [1.94, 0.628, 14.775], [3.562, 6.055, 11.426], [0.061, 4.634, 18.885], [7.101, 2.468, 14.154], [2.784, 7.636, 16.435], [5.561, 6.948, 21.092], [8.42, 8.297, 16.248], [5.678, 1.577, 18.786], [3.609, 7.651, 11.526], [3.839, 3.546, 13.722], [3.382, 5.437, 13.007], [9.172, 2.717, 17.057], [1.499, 6.626, 14.319], [7.02, 9.141, 16.901], [7.98, 10.268, 20.765], [6.198, 7.45, 17.099], [6.292, 5.512, 17.172], [0.075, 7.271, 16.929], [7.386, 4.252, 14.161], [3.75, 9.684, 13.548], [9.578, 7.32, 14.003], [0.119, 3.455, 17.391], [5.43, 8.879, 13.499], [1.559, 8.224, 17.562], [5.983, 9.276, 18.668], [5.313, 4.339, 14.0]]}, "notes_on_the_results": {"note": "This is one small cell. Its step scatters from cell to cell by 0.6 to 1.2 V, depending on the layer, so only the mean of many is a prediction. A state's shares are as the DFT code divides it among the atoms, and another division would give other shares. In 26 of the 107 cells in the mean, cutting 3 bonds or fewer would part the two films. The other 81 have a mean shift of −0.27 ± 0.08 V."}, "run_times": ["melt and quench of 2 cells with the learned potential PET-MAD, 64 runs (174 atoms): 2,150 to 5,982 s each on 4 vCPUs (AMD EPYC, Intel Xeon).", "r²SCAN relaxation, 128 runs (174 atoms): 134 to 1,128 s each on 16 vCPUs (AMD EPYC, Intel Xeon).", "HSE06 single point (174 atoms): 727 s on 16 vCPUs (AMD EPYC)."]}